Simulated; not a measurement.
{"formula": "RbCO2N5", "space_group": "Cc", "property": "lattice thermal conductivity", "of": {"temperature_K": 300}, "method": {"name": "the phonons' Boltzmann equation by relaxation times, with three-phonon and isotope scattering, and wave-like tunnelling between branches, on forces from r²SCAN", "program": "The DFT code and phono3py 4.13, with our own scripts for the force constants", "known_error": "In our tests near 300 K, some in PBEsol, crystals that were too anharmonic for this method or had imaginary modes came out at 0.3 to 4 times the measured value."}, "notes": ["An element's sites are numbered in the order in which the structure lists them.", "Wavevectors q are in the reciprocal axes of the conventional cell.", "The remaining notes are on the crystal's structure and ground state.", "The gap in r²SCAN is typically 20 to 30% too narrow, by our tests."], "caution": "Some of these results are doubtful; see the notes after them.", "values": {"conductivity_W_per_m_K": null}, "structure": {"cell": {"a": 12.038, "b": 5.159, "c": 8.805, "beta": 93.95}, "sites": [["Rb", "4a", 0, 0.0562, 0], ["C", "4a", 0.2489, 0.263, 0.7807], ["O", "4a", 0.2253, 0.0967, 0.4252], ["O", "4a", 0.3926, 0.0491, 0.9061], ["N", "4a", 0.1396, 0.4981, 0.1514], ["N", "4a", 0.1413, 0.2935, 0.7396], ["N", "4a", 0.2429, 0.4096, 0.1416], ["N", "4a", 0.2911, 0.0585, 0.8769], ["N", "4a", 0.314, 0.4417, 0.7235]], "relaxed_in": "r²SCAN", "starting_structure": "a measured one from the Crystallography Open Database"}, "ground_state": {"method": "r²SCAN", "program": "dft", "energy_above_hull_meV_per_atom": 626, "magnetic_order": "none"}, "notes_on_the_results": {"notes": ["The conductivity isn't settled, since the fitted force constants give imaginary phonons, among them one of 18i cm⁻¹ at the zone-boundary point q = (1, 0, 0) (in the Brillouin zone of Cc), with 47% of its kinetic energy on N (17% on N3 and 12% on N1), 37% on O (29% on O2) and 14% on Rb, so the crystal may be unstable at 0 K in this method, though the error from the fit or the k-points can be as large in a soft mode.", "With the imaginary modes simply left out, phono3py gives 0.43 W/(m K) at 300 K, as a mean over directions, with principal values from 0.35 to 0.49. That is by relaxation times and tunnelling, and without four-phonon scattering. It may be far off, and counts as no value. In our test in DFT, five real crystals with modes of up to 110i cm⁻¹ came out at 0.3 to 1.9 times their measured conductivities.", "In its harmonic spectrum, by frozen waves, a mode at Γ or on the zone's boundary is too soft, beside the calculation's noise, to be sure of its frequency or that it's real."]}, "run_times": {"this_property": ["Drawing of randomly displaced supercells: 3 s on 4 vCPUs (AMD EPYC).", "r²SCAN single point, 124 runs: from 5 s (72 atoms, 4 k-points) to 15 s (90 atoms, 6 k-points) on 16 vCPUs, summing to 19 min.", "r²SCAN single point, 22 runs: from 16 s (54 atoms, 4 k-points) to 21 s (54 atoms, 6 k-points) on 4 vCPUs (AMD EPYC), summing to 6.4 min.", "r²SCAN DFPT permittivity and Born charges with their ground state (18 atoms, 30 k-points, further k-points of its own for the field's response): 12 s on 4 vCPUs (AMD EPYC 9R45).", "phono3py, harmonic phonons, after a fit of force constants to given forces (18 atoms, 450 q-points): 11 min on 16 vCPUs (AMD EPYC).", "phono3py, phonon Boltzmann transport by relaxation times with three-phonon scattering, after a fit of force constants to given forces (18 atoms, 450 q-points): 8.3 min on 16 vCPUs (AMD EPYC).", "Together these used 11 vCPU-hours."]}}